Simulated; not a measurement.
{"formula": "CoPd4Pt4", "space_group": "I4/mmm", "property": "magnetic moments under pressure", "method": {"name": "r²SCAN, from cells of slightly less and more volume with the shape and atoms relaxed, at 0 K", "program": "dft", "known_error": "In our tests of r²SCAN on three strongly magnetic metals, the net moment's fall with pressure was within 12% of the measured one in two of them, but three times too small in YFe₂, and in 29 crystals whose d ln m/d ln V was 1 or more, another meta-GGA found no magnetic order in half, and typically differed by a factor of two in the rest."}, "notes": ["The values leave out spin–orbit coupling.", "The remaining notes are on the crystal's structure and ground state.", "r²SCAN puts the magnetic metals Cr, Fe and Co too low in energy beside many of their compounds, so one that has been made can seem unstable, most of all where that element is among its competing phases.", "r²SCAN can give a metal moments that are too large, or that the real one lacks, and can choose the wrong order."], "structure": {"cell": {"a": 8.252, "c": 3.911}, "sites": [["Co", "2a", 0, 0, 0], ["Pd", "8i", 0.3291, 0, 0], ["Pt", "8h", 0.337, 0.337, 0]], "relaxed_in": "r²SCAN", "starting_structure": "a calculated one from the Alexandria database"}, "values": {"log_moment_slope_with_log_volume": 0.74, "hydrostatic_bulk_modulus_GPa": 216}, "ground_state": {"method": "r²SCAN", "program": "dft", "energy_above_hull_meV_per_atom": 18, "magnetic_order": "ferromagnetic"}, "notes_on_the_results": {"notes": ["With 2% less and more volume (steps of 0.02 in ln V), and the shape and atoms relaxed, in the same magnetic order, the pressure changes by +4.55 and −4.07 GPa, which is a bulk modulus of 216 GPa. Each 1% of volume changes a by 0.32% and c by 0.35%.", "The integral of the spin density's size, which is 0.65 μB per atom, changes by −1.52% when squeezed and by +1.43% when stretched, so d ln m/d ln V is 0.74. The net moment changes by −0.078 and +0.074 μB per formula unit."]}, "run_times": {"this_property": ["r²SCAN relaxation in a fixed cell, 7 runs (9 atoms, 648 k-points, spin-polarised): from 12 s (2 steps) to 20 s (3 steps) on 16 vCPUs (AMD EPYC), summing to 2.0 min."]}}